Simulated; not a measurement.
{"formula": "YbCuBi", "space_group": "P6_3mc", "property": "Seebeck coefficient against doping and temperature", "of": {"carriers": "electrons"}, "method": {"name": "Boltzmann equation at a constant relaxation time, on r²SCAN's bands with spin–orbit coupling", "program": "The DFT code and BoltzTraP2 26.3.1", "known_error": "In our tests on six undoped semimetals at 300 K, it had the wrong sign in four, and missed the measured coefficients by 9 to 177 μV/K. In later tests with the DFT code on ScAs and WSi₂, whose bands overlap by over 1 eV, it had the right signs, and missed their small coefficients by up to 7 μV/K. Our only test on a doped crystal whose bands overlap by over 0.1 eV in r²SCAN was Cu₃SbSe₄, which is really a semiconductor, and there it missed measured coefficients by up to 340 μV/K."}, "notes": ["BoltzTraP2 interpolated the bands from 545 k-points that symmetry leaves distinct, and misses further points near the edges by about 2 meV.", "Each mass is that of one parabolic band with as many electrons and the same conductivity or Seebeck coefficient. Those are of the electrons alone, and count the undoped crystal's own among them.", "The values without an axis are for grains of all orientations side by side.", "While one sign of carrier conducts, the coefficient depends on how the relaxation time changes with energy, and not on its length. The second set of values has scattering in proportion to the density of states, which in doped crystals missed measurements by more, nearly always falling short, and sometimes had the wrong sign. Among undoped semimetals it had the measured sign in CoSi, NbP, NbAs, TaAs and ScAs, but on r²SCAN's bands not in Fe₂VAl.", "Doping only moves the Fermi level in the static crystal's bands, which is crude at 10²¹ per cm³. Phonon drag and polarons are left out, and whether the crystal can be so doped or so heated isn't calculated.", "The remaining notes are on the crystal's structure and ground state.", "r²SCAN binds trivalent Yb too weakly, by about 0.6 eV for each Yb atom beyond its usual error, and divalent YbCl₂ by 0.4, in our tests against measurement."], "caution": "Some of these results are doubtful; see the notes after them.", "structure": {"cell": {"a": 4.609, "c": 7.54}, "sites": [["Yb", "2a", 0, 0, 0], ["Cu", "2b", "1/3", "2/3", 0.1768], ["Bi", "2b", "1/3", "2/3", 0.7681]], "relaxed_in": "r²SCAN", "starting_structure": "a calculated one from the Materials Project"}, "values": {"net_doping_per_cm3": [1e+18, 1e+19, 1e+20, 1e+21], "seebeck_coefficient_microvolt_per_K": {"300 K": [-55, -55, -53, -39], "600 K": [-70, -70, -69, -60], "900 K": [-73, -73, -72, -65]}, "seebeck_coefficient_with_scattering_by_density_of_states_microvolt_per_K": {"300 K": [-81, -81, -78, -45], "600 K": [-71, -71, -69, -53], "900 K": [-55, -55, -54, -44]}, "seebeck_coefficient_by_axis_microvolt_per_K": {"a": {"300 K": [-58, -58, -56, -40], "600 K": [-71, -71, -70, -60], "900 K": [-71, -71, -71, -64]}, "c": {"300 K": [-38, -38, -37, -30], "600 K": [-64, -64, -63, -61], "900 K": [-81, -81, -81, -77]}}, "conductivity_over_relaxation_time_1e18_per_ohm_m_s": {"300 K": [54, 54, 56, 83], "600 K": [87, 88, 89, 100], "900 K": [120, 120, 120, 130]}, "conductivity_over_relaxation_time_by_axis_1e18_per_ohm_m_s": {"a": {"300 K": [69, 69, 71, 110], "600 K": [110, 110, 110, 140], "900 K": [150, 150, 150, 170]}, "c": {"300 K": [25, 26, 26, 34], "600 K": [37, 37, 37, 43], "900 K": [52, 52, 53, 59]}}, "undoped_seebeck_coefficient_microvolt_per_K": {"300 K": -55, "600 K": -70, "900 K": -73}, "undoped_seebeck_coefficient_with_scattering_by_density_of_states_microvolt_per_K": {"300 K": -81, "600 K": -71, "900 K": -55}, "undoped_seebeck_coefficient_by_axis_microvolt_per_K": {"a": {"300 K": -58, "600 K": -71, "900 K": -71}, "c": {"300 K": -38, "600 K": -64, "900 K": -81}}, "undoped_conductivity_over_relaxation_time_1e18_per_ohm_m_s": {"300 K": 54, "600 K": 87, "900 K": 120}, "undoped_conductivity_over_relaxation_time_by_axis_1e18_per_ohm_m_s": {"a": {"300 K": 69, "600 K": 110, "900 K": 150}, "c": {"300 K": 25, "600 K": 37, "900 K": 52}}, "undoped_carriers_of_each_sign_per_cm3": {"300 K": 7.7e+20, "600 K": 1.4e+21, "900 K": 2.1e+21}, "fermi_level_above_the_conduction_band_bottom_eV": {"300 K": [0.12, 0.12, 0.12, 0.18], "600 K": [0.19, 0.19, 0.2, 0.23], "900 K": [0.26, 0.26, 0.27, 0.3]}, "conductivity_mass_in_electron_masses": {"300 K": [0.51, 0.51, 0.5, 0.48], "600 K": [0.49, 0.49, 0.49, 0.49], "900 K": [0.53, 0.53, 0.53, 0.54]}, "seebeck_mass_in_electron_masses": {"300 K": [2.1, 2.1, 2.1, 1.9], "600 K": [1.8, 1.8, 1.8, 1.7], "900 K": [1.6, 1.6, 1.6, 1.5]}, "highest_power_factor_over_relaxation_time_1e10_W_per_m_K2_s": {"300 K": 16, "600 K": 43, "900 K": 63}, "doping_at_that_power_factor_per_cm3": {"300 K": 1e+17, "600 K": 1e+17, "900 K": 1e+17}, "seebeck_coefficient_at_that_power_factor_microvolt_per_K": {"300 K": -55, "600 K": -70, "900 K": -73}, "overlap_of_these_bands_eV": 0.41}, "ground_state": {"method": "r²SCAN", "program": "dft", "energy_above_hull_meV_per_atom": 58, "magnetic_order": "none"}, "notes_on_the_results": {"notes": ["The undoped crystal's own electrons and holes change the coefficient by 10 μV/K or more up to 10²¹ per cm³ at 300 K, up to 10²¹ at 600 K and up to 10²¹ at 900 K, and the second set's often at heavier doping and lower temperature too. Those values hang on the overlap, and on giving electrons and holes the same relaxation time. r²SCAN can close a real gap. HSE06 gives these bands no gap.", "The bands have an overlap of 0.41 eV, against an overlap of 0.66 eV without spin–orbit coupling. A narrow gap or an overlap can change much with the method, and these results with it. r²SCAN puts empty f bands too low and filled ones too high, so these results would be unreliable if the narrow f bands of Yb lay near a band edge, which this calculation doesn't tell.", "Within 0.3 eV of their bottom, the conduction bands have minima at M (3 valleys). Valleys with a barrier of under 15 meV between them count as one.", "If the real crystal has a gap, even HSE06 may leave it too narrow or closed, since the structure was relaxed without one, which can move the bonds that set it.", "The undoped values hang on the overlap, and the coefficient above all on the assumption that electrons and holes have the same relaxation time.", "The highest power factor is sought among the dopings of 10¹⁷ to 10²¹ per cm³ that give the coefficient the carriers' own sign, and leave the Fermi level within 0.5 eV of the overlap. At 300, 600 and 900 K it is still rising at one of those limits. At 300, 600 and 900 K its coefficient is under 100 μV/K in size, so the carriers' own conduction of heat would leave a poor thermoelectric.", "The remaining notes are on the crystal's structure and ground state.", "Learned potentials relaxed some other structures of this formula and put them higher, and DFT didn't calculate them, so one may still be lower.", "r²SCAN puts ytterbium's filled 4f states too high, which often closes a gap. In that functional the crystal's electrons nearly fill whole bands, so the real one may well be a semiconductor.", "Spin–orbit coupling takes the ground state's density of states at the Fermi level from 0.18 to 1.28 per eV per atom. So large a change may come from a sharp peak, and is then unreliable."]}, "run_times": {"this_property": ["r²SCAN+SOC single point with band energies, 4 runs (6 atoms, 486 k-points): from 28 s (bands at 30 k-points) to 79 s (bands at 249 k-points) on 16 vCPUs (Intel Xeon), summing to 3.4 min.", "BoltzTraP2, band interpolation and Boltzmann transport (6 atoms, 32 bands, 545 irreducible k-points): 44 s on 4 vCPUs (Intel Xeon).", "BoltzTraP2, band interpolation and search for valleys (6 atoms, 32 bands, 545 irreducible k-points): 23 s on 4 vCPUs (Intel Xeon).", "Together these used 59 vCPU-minutes."]}}